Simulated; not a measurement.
{"material": "amorphous SiO₂/largely crystalline HfO₂ with an oxide layer of 50% Gd and 50% Nb", "family": "dipole layers between amorphous silica and largely crystalline hafnia", "design": {"dopant": "Nb", "codopant": "Gd", "share": 50}, "added_cations_1e14_per_cm2": {"Gd": 3.63, "Nb": 3.63}, "method": "Learned potentials made this structure. NEP89 quenched the two films, and PET-MAD relaxed them, and then, with every mass set to 25 u, melted the middle of the stack at 5000 K, held it at 3200 K for 4.5 ps, cooled it to 1400 K in 9 ps and then to 100 K, and relaxed it. r²SCAN in VASP at 420 eV (PAW, Γ point, dipole correction) then relaxed it for up to 12 steps, towards 0.12 eV/Å. Atoms tagged 0 stayed where the potentials put them, and those tagged 2 moved as one body. A threshold shift is the vacuum step of a blank, which is the same stack with a layer of HfO₂, less this stack's. The learned potential is poor for open 4f shells, so it melted Y in place of Gd, and only the DFT relaxation tells the two apart. There Gd is trivalent, with its 4f electrons held in the core, so their levels are left out of the gap. Our DFT code has no PAW file of Eu, Gd or Yb with 4f in the core, so VASP calculated these cells. The undoped ones are our DFT code's.", "check_against_measurements": "This method missed its check: for six elements, differences between mean shifts were 0.32 V off, where 0.25 was allowed and predicting no change gives 0.44. That supports a large change's direction, and not its size. The other quantities are unchecked. Measured with Gd alone, in other stacks: about −0.35 V from a cap of unknown dose, though +0.11 V without the gate's silicon overlayer (Caraveo-Frescas et al., Applied Physics Letters, 2012). No measured shift was compared for Nb.", "limits": "There is no silicon channel, gate metal or fixed charge, and the layer was put at the interface by hand. The potentials have no explicit long-range electrostatics. PET-MAD's energies favour large dipoles more than r²SCAN's do, so it probably exaggerates differences between layers. The slab's free faces can set its gap. The melt's height is fixed by an assumed volume for each oxide, which the added thickness mostly repeats.", "note": "This is one small glass. Its step scatters from glass to glass by 0.6 to 1.2 V, depending on the layer, so only the mean of many is a prediction. A state's shares are of its weight inside VASP's PAW spheres, and another division would give other shares.", "zero_of_the_shifts": "The blank only adds HfO₂ to HfO₂, which should shift nothing, yet its vacuum step lies 0.26 ± 0.05 V from that of the stack with no layer, for an unknown cause. So the zero of these shifts is unsure by about that much, and those from the blank were mostly more negative than the measured ones. This layer's mean shift is negative from the blank and positive from the stack with no layer, so the calculation doesn't show which way it moves a threshold.", "threshold_shift_of_all_cells_V": {"mean": -0.213, "standard_error": 0.074, "cells": 127, "mean_from_the_stack_with_no_layer": 0.05}, "r2SCAN": {"vacuum_step_hafnia_less_silica_eV": -0.29, "slab_gap_eV": 2.557, "highest_filled_state_shares": {"O": 0.92, "Si": 0.0, "Hf": 0.08, "Nb": 0.0, "Gd": 0.0}, "lowest_empty_state_shares": {"O": 0.17, "Si": 0.01, "Hf": 0.01, "Nb": 0.79, "Gd": 0.03}, "threshold_shift_V": -0.257, "largest_force_left_eV_per_angstrom": 0.081, "dopants": {"Gd": {"effective_coordination_number": 5.72, "oxygen_bond_angstrom": 2.306, "share_of_its_oxygens_on_Si": 0.48, "share_of_its_oxygens_on_Hf": 0.52}, "Nb": {"effective_coordination_number": 4.86, "oxygen_bond_angstrom": 1.963, "share_of_its_oxygens_on_Si": 0.5, "share_of_its_oxygens_on_Hf": 0.41}}, "Si_O_Si_bridges": 38, "oxygens_on_one_Si": 20, "O_O_bonds": 0}, "structure_from_the_learned_potentials": {"cell_angstrom": [10.5, 10.5, 30.0], "elements": "O O Si Si O O O O O Si O O O Si Si Si O O Si O Si O O Si O Si O Si O O O O O O O Si Si O Si O Si Si Si O O O Si Si O Si O O O O Si O O Si O O O O O O Si O O O O O Si O Hf O O O O Hf Hf Hf O O O O O Hf O Hf O Hf O O O O Hf Hf O O Hf O O O Hf Hf Hf O O O O Hf O O Hf O O Hf Hf O O O O O O O O Hf O Hf O O O O Hf O O O Hf Hf O Hf O O Hf O Nb O O Gd Nb O O Gd O O Gd O O O Nb O O O Gd O O O O Nb", "tags": "010111000101001111101011001110110110000000100001010000011011101101010011221212221111212121112222121211121222112221121122122111121112122122211212111111111111111111111111", "positions_angstrom": [[4.548, 9.423, 6.46], [9.846, 3.498, 9.527], [1.286, 8.733, 9.069], [0.385, 2.33, 9.993], [2.565, 8.557, 12.251], [4.094, 2.682, 11.031], [8.358, 1.677, 8.631], [8.595, 7.397, 7.924], [8.01, 4.345, 7.736], [4.598, 5.963, 10.392], [7.079, 8.586, 5.971], [10.14, 1.157, 10.862], [4.397, 6.359, 8.847], [4.321, 5.8, 7.351], [3.517, 9.919, 12.059], [1.388, 9.332, 13.136], [9.212, 9.129, 10.091], [7.268, 3.294, 13.921], [1.485, 5.838, 16.598], [0.946, 1.65, 8.613], [9.334, 7.614, 9.382], [2.76, 8.645, 8.382], [5.938, 1.289, 9.861], [6.598, 4.653, 14.314], [8.089, 6.135, 5.744], [7.242, 4.876, 6.391], [5.958, 7.247, 17.31], [4.337, 1.536, 9.927], [3.741, 0.157, 10.626], [6.336, 0.711, 5.489], [4.839, 9.816, 12.967], [5.037, 7.319, 11.202], [6.229, 2.314, 7.528], [6.81, 1.829, 19.203], [3.307, 5.155, 10.969], [0.662, 1.818, 7.002], [0.393, 9.435, 6.395], [3.767, 2.085, 8.462], [6.037, 2.273, 5.93], [2.039, 2.406, 6.426], [8.977, 3.139, 8.199], [6.831, 1.205, 8.528], [10.263, 10.045, 10.93], [0.237, 0.528, 6.096], [6.647, 10.227, 7.908], [4.456, 2.57, 5.79], [3.451, 2.866, 7.045], [6.413, 9.495, 13.408], [1.895, 8.942, 5.953], [2.903, 3.665, 11.474], [9.952, 2.892, 6.917], [6.951, 3.549, 5.419], [3.434, 4.455, 7.327], [9.718, 8.455, 5.801], [8.378, 7.651, 6.336], [5.012, 4.56, 14.746], [1.528, 3.08, 10.857], [3.227, 8.516, 6.808], [7.172, 0.34, 13.71], [2.684, 5.313, 15.625], [10.424, 9.522, 12.472], [3.613, 6.975, 6.48], [8.767, 7.42, 17.103], [6.041, 5.228, 10.601], [6.135, 9.835, 6.41], [8.484, 6.719, 10.457], [0.512, 7.299, 9.246], [6.919, 5.808, 13.182], [0.296, 9.447, 8.008], [5.799, 5.492, 6.785], [4.718, 2.282, 17.067], [1.247, 9.704, 10.332], [1.531, 0.168, 23.052], [5.366, 8.922, 22.572], [3.483, 5.608, 18.923], [0.163, 0.172, 24.524], [8.693, 5.289, 18.526], [9.368, 1.918, 24.152], [1.53, 7.168, 23.05], [9.368, 8.916, 24.154], [1.141, 9.031, 18.89], [8.818, 8.404, 19.654], [6.373, 8.613, 14.81], [6.483, 9.091, 18.796], [5.411, 7.171, 24.53], [10.442, 9.072, 20.53], [8.223, 0.168, 24.58], [5.027, 5.417, 20.496], [2.643, 1.918, 22.768], [2.363, 3.806, 19.088], [7.019, 0.121, 16.855], [4.256, 1.294, 18.266], [0.164, 7.171, 24.525], [8.223, 3.668, 24.579], [4.116, 8.916, 24.156], [6.78, 7.168, 23.057], [3.699, 8.949, 18.935], [0.116, 5.424, 22.567], [5.251, 1.822, 20.479], [7.891, 1.918, 22.768], [1.376, 2.008, 18.762], [6.533, 0.046, 20.928], [9.072, 5.287, 16.574], [1.531, 3.668, 23.051], [5.168, 8.956, 20.46], [8.222, 7.167, 24.581], [5.412, 0.17, 24.529], [7.892, 5.419, 22.767], [4.062, 3.478, 20.187], [7.917, 0.109, 19.078], [7.894, 8.917, 22.768], [5.412, 3.67, 24.531], [4.115, 5.417, 24.157], [9.271, 2.205, 18.651], [6.426, 3.705, 20.965], [4.116, 1.917, 24.157], [7.536, 7.105, 18.778], [3.972, 0.257, 20.595], [0.116, 8.922, 22.568], [5.365, 5.423, 22.573], [1.327, 0.243, 20.813], [0.163, 3.669, 24.523], [2.97, 3.669, 24.579], [4.006, 7.224, 20.77], [6.273, 5.208, 18.91], [10.44, 2.086, 20.468], [6.522, 7.118, 20.722], [6.78, 0.167, 23.057], [1.218, 7.381, 20.849], [9.578, 10.434, 17.84], [9.087, 3.472, 20.84], [2.971, 0.168, 24.579], [2.51, 7.39, 19.331], [0.116, 1.923, 22.566], [2.644, 8.918, 22.764], [1.391, 3.59, 20.813], [9.367, 5.418, 24.153], [6.779, 3.668, 23.057], [5.364, 1.923, 22.573], [7.823, 3.623, 19.42], [9.774, 0.84, 15.517], [2.97, 7.168, 24.578], [2.508, 0.154, 19.067], [2.643, 5.418, 22.766], [3.097, 3.55, 14.969], [1.098, 4.78, 17.769], [9.276, 0.328, 20.581], [0.111, 8.738, 16.759], [10.393, 1.607, 17.038], [1.694, 2.521, 15.49], [2.367, 0.26, 13.021], [2.755, 0.242, 15.311], [1.285, 9.048, 14.708], [4.282, 9.589, 16.302], [7.67, 1.709, 15.267], [2.814, 3.625, 13.105], [9.4, 3.265, 16.369], [3.66, 3.555, 17.218], [5.972, 9.063, 16.604], [6.164, 2.97, 16.926], [1.54, 0.23, 17.038], [0.17, 6.117, 15.696], [5.209, 5.23, 16.948], [1.861, 7.25, 17.284], [7.059, 8.491, 12.291], [4.27, 1.898, 15.491], [7.262, 5.287, 15.704], [6.899, 6.721, 11.57]]}, "structure_after_r2SCAN": {"cell_angstrom": [10.5, 10.5, 30.0], "elements": "O O Si Si O O O O O Si O O O Si Si Si O O Si O Si O O Si O Si O Si O O O O O O O Si Si O Si O Si Si Si O O O Si Si O Si O O O O Si O O Si O O O O O O Si O O O O O Si O Hf O O O O Hf Hf Hf O O O O O Hf O Hf O Hf O O O O Hf Hf O O Hf O O O Hf Hf Hf O O O O Hf O O Hf O O Hf Hf O O O O O O O O Hf O Hf O O O O Hf O O O Hf Hf O Hf O O Hf O Nb O O Gd Nb O O Gd O O Gd O O O Nb O O O Gd O O O O Nb", "tags": "010111000101001111101011001110110110000000100001010000011011101101010011221212221111212121112222121211121222112221121122122111121112122122211212111111111111111111111111", "positions_angstrom": [[4.548, 9.423, 6.46], [9.857, 3.503, 9.518], [1.286, 8.733, 9.069], [0.407, 2.351, 10.0], [2.639, 8.638, 12.29], [4.115, 2.749, 10.998], [8.358, 1.677, 8.631], [8.595, 7.397, 7.924], [8.01, 4.345, 7.736], [4.574, 6.048, 10.416], [7.079, 8.586, 5.971], [10.169, 1.172, 10.864], [4.397, 6.359, 8.847], [4.321, 5.8, 7.351], [3.568, 10.003, 12.054], [1.454, 9.436, 13.148], [9.241, 9.15, 10.091], [7.518, 3.53, 13.856], [1.723, 6.066, 16.596], [0.946, 1.65, 8.613], [9.347, 7.635, 9.376], [2.76, 8.645, 8.382], [5.952, 1.319, 9.861], [6.82, 4.856, 14.306], [8.089, 6.135, 5.744], [7.242, 4.876, 6.391], [6.186, 7.496, 17.318], [4.353, 1.578, 9.926], [3.764, 0.197, 10.6], [6.336, 0.711, 5.489], [4.878, 10.015, 12.995], [4.99, 7.441, 11.172], [6.229, 2.314, 7.528], [7.067, 2.095, 19.191], [3.271, 5.225, 10.945], [0.662, 1.818, 7.002], [0.393, 9.435, 6.395], [3.767, 2.085, 8.462], [6.037, 2.273, 5.93], [2.039, 2.406, 6.426], [8.977, 3.139, 8.199], [6.831, 1.205, 8.528], [10.293, 10.062, 10.942], [0.237, 0.528, 6.096], [6.647, 10.227, 7.908], [4.456, 2.57, 5.79], [3.451, 2.866, 7.045], [6.481, 9.693, 13.368], [1.895, 8.942, 5.953], [2.924, 3.726, 11.464], [9.952, 2.892, 6.917], [6.951, 3.549, 5.419], [3.434, 4.455, 7.327], [9.718, 8.455, 5.801], [8.378, 7.651, 6.336], [5.226, 4.752, 14.697], [1.548, 3.107, 10.862], [3.227, 8.516, 6.808], [7.275, 0.534, 13.613], [2.954, 5.573, 15.639], [10.48, 9.548, 12.483], [3.613, 6.975, 6.48], [8.958, 7.63, 17.054], [6.006, 5.31, 10.688], [6.135, 9.835, 6.41], [8.501, 6.749, 10.442], [0.512, 7.299, 9.246], [7.066, 6.047, 13.199], [0.296, 9.447, 8.008], [5.799, 5.492, 6.785], [4.963, 2.498, 17.036], [1.269, 9.704, 10.327], [1.786, 0.433, 23.013], [5.62, 9.187, 22.534], [3.723, 5.847, 18.92], [0.417, 0.436, 24.486], [8.933, 5.525, 18.484], [9.623, 2.182, 24.113], [1.785, 7.433, 23.012], [9.623, 9.181, 24.116], [1.397, 9.292, 18.881], [9.095, 8.643, 19.594], [6.507, 8.829, 14.775], [6.738, 9.352, 18.768], [5.666, 7.436, 24.492], [10.694, 9.332, 20.507], [8.477, 0.432, 24.541], [5.283, 5.674, 20.476], [2.897, 2.183, 22.729], [2.62, 4.042, 19.072], [7.162, 0.404, 16.801], [4.505, 1.506, 18.23], [0.418, 7.436, 24.486], [8.477, 3.933, 24.54], [4.37, 9.181, 24.117], [7.034, 7.433, 23.018], [3.955, 9.2, 18.924], [0.37, 5.688, 22.528], [5.504, 2.076, 20.463], [8.145, 2.183, 22.73], [1.627, 2.249, 18.746], [6.788, 0.301, 20.893], [9.298, 5.531, 16.541], [1.785, 3.933, 23.012], [5.419, 9.212, 20.434], [8.477, 7.432, 24.542], [5.666, 0.435, 24.49], [8.146, 5.684, 22.729], [4.326, 3.715, 20.138], [8.152, 0.377, 19.074], [8.148, 9.182, 22.73], [5.666, 3.935, 24.492], [4.369, 5.682, 24.118], [9.524, 2.481, 18.64], [6.677, 3.973, 20.937], [4.37, 2.182, 24.119], [7.786, 7.355, 18.751], [4.234, 0.517, 20.563], [0.371, 9.187, 22.529], [5.619, 5.688, 22.534], [1.579, 0.495, 20.788], [0.417, 3.934, 24.484], [3.225, 3.934, 24.54], [4.268, 7.478, 20.734], [6.526, 5.471, 18.897], [10.69, 2.352, 20.448], [6.77, 7.388, 20.688], [7.035, 0.432, 23.018], [1.474, 7.652, 20.828], [9.771, 10.702, 17.801], [9.346, 3.734, 20.816], [3.225, 0.432, 24.54], [2.764, 7.647, 19.324], [0.37, 2.188, 22.527], [2.899, 9.183, 22.726], [1.651, 3.837, 20.783], [9.622, 5.683, 24.114], [7.034, 3.933, 23.018], [5.619, 2.188, 22.534], [8.076, 3.888, 19.41], [10.061, 1.073, 15.455], [3.224, 7.432, 24.539], [2.762, 0.396, 19.046], [2.898, 5.683, 22.728], [3.327, 3.783, 14.962], [1.351, 4.988, 17.754], [9.535, 0.583, 20.531], [0.31, 8.967, 16.778], [10.645, 1.881, 17.015], [1.893, 2.76, 15.523], [2.383, 0.376, 12.935], [2.914, 0.493, 15.233], [1.41, 9.222, 14.726], [4.405, 9.802, 16.272], [7.922, 1.89, 15.175], [2.921, 3.737, 13.092], [9.628, 3.522, 16.33], [3.875, 3.751, 17.202], [6.125, 9.316, 16.598], [6.387, 3.228, 16.897], [1.793, 0.471, 17.034], [0.414, 6.323, 15.68], [5.407, 5.477, 16.941], [2.081, 7.469, 17.308], [7.054, 8.69, 12.206], [4.505, 2.116, 15.455], [7.481, 5.49, 15.69], [6.904, 6.874, 11.548]]}, "run_times": ["melt and quench of 2 cells with the learned potential PET-MAD, 64 runs (168 atoms): 2,176 to 6,065 s each on 4 vCPUs (AMD EPYC, Intel Xeon).", "r²SCAN relaxation in VASP, 128 runs (168 atoms): 936 to 8,833 s each on 16 vCPUs (AMD EPYC, Intel Xeon).", "HSE06 single point in VASP, 4 runs (168 atoms): 1,689 to 2,091 s each on 16 vCPUs (AMD EPYC)."]}